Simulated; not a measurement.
{"fragment": "AlH3Cl", "formula": "AlH3Cl", "face": "Ni₂Al₃(10-11)", "about": "Part of a network of reactions for the thermal atomic layer deposition of Ni2Al3 on itself. The slab was cut from the crystal at rev-vdW-DF2's lattice (a = 4.023, c = 4.895 Å), and is 8.5 Å thick, with its lowest 56% of atoms held and Al outermost. In rev-vdW-DF2 it had the lowest surface energy of 27 endings of 9 low-index faces that aren't polar, each in its smallest cell, at chemical potentials midway between those of the film's equilibria with its two neighbouring solids. In rev-vdW-DF2's tests of this slab with Cl, CO and an adatom, a finer k-mesh than the energies' moved an energy of adsorption by up to 0.01 eV (0.9%), a wider cell (where the site was the same) by 0.01 eV (0.9%), and more held layers by 0.04 eV (2.9%), where the percentages are of those energies' mean size.", "method": "Plane-wave PAW DFT. rev-vdW-DF2 made the structures and vibrations, from starts that learned potentials proposed, and r²SCAN+rVV10, optB88-vdW and RPBE are single points on those structures. optB88-vdW is close kin to rev-vdW-DF2, so their agreement shows little, and RPBE has no dispersion, so it binds large fragments too weakly. A star marks what is adsorbed. Each fragment is alone in its cell on a clean face, where a film that grows is crowded and rough. Energies are electronic, with no zero-point energy unless they say so. The slab is Al60Ni30, with its lowest 50 atoms held, in a cell of 1.21 nm² by 25 Å, with a dipole correction. Its k-mesh is 2×2 shifted for structures and 3×3 for energies, which are extrapolated from a Gaussian smearing of 0.2 eV. Each energy had a search for lower electronic states. rev-vdW-DF2's also tested for a magnet, and the other methods have spin only where it found one. Free molecules and solids were relaxed in rev-vdW-DF2 too, in cells and meshes of their own, and each method has one cutoff for them and the slab. Atoms count as bonded within 1.22 times the sum of their covalent radii plus 0.1 Å, and hollows of different stacking aren't told apart. Wavenumbers are with the slab held still, so by the reduced mass the stretch of a bond to one of its atoms is too low, by up to about half where that atom is much the lighter.", "search": "The learned potential PET-MAD relaxed 40 starts, which were made by docking it at random sites. It then tried 16 changes to the lowest. Another learned potential relaxed 96 more starts. DFT relaxed 5 of the proposed structures.", "known_errors": ["Against 9 binding energies of H, O and small molecules on Ru, Rh and Ir, derived from measurements, the mean absolute error was 0.33 eV (29% of the mean size) in rev-vdW-DF2, 0.49 (43%) in r²SCAN+rVV10, 0.33 (29%) in optB88-vdW and 0.29 (25%) in RPBE. In rev-vdW-DF2, all of them were too strong. RPBE's error is mostly that of NH₃ and two alkanes, which it binds too weakly or not at all. In rev-vdW-DF2, 7 differences between them of over 0.2 eV (0.61 on average) were 25% off, and 100% had the right sign. So rev-vdW-DF2 missed our pass mark (0.2 eV and 25%, with differences under 50% off and 85% right in sign). Trends between faces are barely tested. No measured case had a halogen, a precursor or a large ligand, or was on Mo or a compound.", "In all 26 whole reactions that were checked against tabulated enthalpies (of metal halides, carbonyls and RuO₄), all four methods put the way from the gaseous precursor to the film too far uphill, by a mean 1.6 to 1.9 eV a molecule (47% to 57% of the mean size). Their spread doesn't show this error, and how it's shared among the steps is unknown.", "A random 75 early fragments were searched again, about three times as hard and from another seed. In rev-vdW-DF2 that found a state over 0.1 eV lower (3% of a mean formation energy) in 6 of them, by at most 0.8 eV. The larger ones among them had had about 50 to 65 starts on PET-MAD, where later ones have 112."], "first_starts_that_became_something_else_on_PET-MAD": {"AlH2Cl* + H*": 8, "AlH3* + Cl*": 3}, "formation_energy_eV": {"reaction": "Al(solid) + HCl(g) + H2(g) → AlH3Cl*", "rev-vdW-DF2": -2.84, "r²SCAN+rVV10": -3.19, "optB88-vdW": -3.05, "RPBE": -2.34, "range": "0.85 eV, 30% of their mean size (0.35 eV without RPBE)", "signs": "agree"}, "in_rev-vdW-DF2": {"bonded": "Al to 4 Al; H to 1 Al (×3)", "bonds_to_the_slab_Å": {"Al1–Al(s)": [2.72, 2.72, 2.81, 2.88], "H3–Al(s)": [1.7], "H4–Al(s)": [1.7], "H5–Al(s)": [1.75]}, "own_bonds_Å": {"Al1–Cl2": 2.13, "Al1–H3": 1.8, "Al1–H4": 1.8, "Al1–H5": 1.72}, "bader_charge_e": -1.29, "bader_charges_e": {"Al1": 2.02, "Cl2": -0.8, "H3": -0.85, "H4": -0.85, "H5": -0.82}, "work_function_eV": {"clean": 3.87, "with_it": 4.57}, "largest_move_of_a_slab_atom_Å": 0.2, "wavenumbers_cm-1": "41 73 130 188 227 488 520 625 722 1082 1088 1178 1368 1462 1524", "poses_and_their_eV_above_it_on_the_structures_mesh": [["Al to 4 Al; H to 1 Al (×3)", 0.0], ["Al to 4 Al; H to 1 Al (×3)", 0.04], ["Al to 4 Al; Cl to 1 Al; H to 1 Al (×2)", 0.08], ["Al to 4 Al; H to 1 Al (×3)", 0.08], ["Al to 4 Al and 1 Ni; Cl to 1 Al; H to 1 Al (×3)", 0.11]], "structure_Å": "Al1 0.00 0.00 1.84; Cl2 -0.44 -0.74 3.79; H3 1.57 -0.88 1.74; H4 -1.52 0.97 1.74; H5 0.88 1.48 1.74; Al(s) -1.11 -1.85 -0.06; Al(s) -1.91 0.83 0.09; Al(s) 1.64 -1.28 0.09; Al(s) 1.11 1.86 0.04"}, "run_times": ["a search for a fragment's poses with the learned potential PET-MAD (95 atoms): 236 s on 16 vCPUs (AMD EPYC).", "relaxations with a learned potential, and not DFT (95 atoms): 18 s on one shared H100.", "rev-vdW-DF2 relaxation of a slab, 6 runs (90 to 95 atoms): 31 to 107 s each on 16 vCPUs (AMD EPYC, Intel Xeon).", "rev-vdW-DF2 single point on a slab, with a search for lower electronic states, 4 runs (90 to 95 atoms): 43 to 650 s each on 16 vCPUs (AMD EPYC, Intel Xeon).", "r²SCAN+rVV10 single point on a slab, with a search for lower electronic states, 2 runs (90 to 95 atoms): 123 to 135 s each on 16 vCPUs (AMD EPYC).", "optB88-vdW single point on a slab, with a search for lower electronic states, 2 runs (90 to 95 atoms): 32 to 147 s each on 16 vCPUs (AMD EPYC, Intel Xeon).", "RPBE single point on a slab, with a search for lower electronic states, 2 runs (90 to 95 atoms): 34 to 42 s each on 16 vCPUs (AMD EPYC).", "rev-vdW-DF2 force constants of an adsorbate by finite differences in the DFT code (95 atoms): 340 s on 16 vCPUs (AMD EPYC)."]}